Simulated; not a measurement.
{"formula": "ZrS2", "space_group": "P-3m1", "property": "point defect", "of": {"defect": "interstitial Zr"}, "method": {"name": "HSE06 supercell at one k-point, with the atoms held where r²SCAN+rVV10 left them after a search in PBEsol, and corrected for its size", "program": "VASP 6.6.1, with our DFT code for the band gap and the permittivities, and pydefect 0.10.1 for the correction"}, "notes": ["Charges from +4 to +2 were calculated, in a supercell of 54 atoms whose images lie 11.0 Å apart. There, at one mean-value k-point, away from Γ, VASP relaxed eleven defect structures with PBEsol, and then, with r²SCAN+rVV10, the best at each charge that the defect held. A relaxation stops, often at its first step in the second functional, once it is predicted to gain under 4 meV more in the first or 8 meV in the second, and that gain is counted. One that runs out of steps may have up to 50 meV left. The size correction (after Kumagai and Oba) uses a static permittivity of 6 to 43 by axis.", "Each charge's spin was chosen at a k-point that splits degenerate levels, and in PBEsol unless another came close there, so a higher one may be the true one. Only the nearest neighbours are listed, so longer bonds may be left out.", "The remaining notes are on the crystal's structure and ground state.", "A crystal with this formula and space group has been made, but this one began from another, predicted structure, and needn't have the same arrangement of atoms.", "The gap in r²SCAN+rVV10 is typically 20 to 30% too narrow, by our tests."], "caution": "Some of these results are doubtful; see the notes after them.", "values": {"host_band_gap_eV": 1.68, "stable_charges": null, "transition_levels": [{"charges": "+4/+2", "above_valence_band_eV": null, "below_conduction_band_eV": null}, {"charges": "+2/+1", "above_valence_band_eV": null, "below_conduction_band_eV": null}, {"charges": "+1/0", "above_valence_band_eV": null, "below_conduction_band_eV": null}]}, "structure": {"cell": {"a": 3.674, "c": 5.862}, "sites": [["Zr", "1a", 0, 0, 0], ["S", "2d", "1/3", "2/3", 0.2461]], "relaxed_in": "r²SCAN+rVV10", "starting_structure": "a guess, made by putting other elements into another crystal's structure, and relaxing or resizing it with learned potentials"}, "ground_state": {"method": "r²SCAN+rVV10", "program": "our DFT code", "energy_above_hull_meV_per_atom": 0, "magnetic_order": "none"}, "notes_on_the_results": {"notes": ["VASP then ran HSE06 on three of the defect's structures and on the perfect cell, with the atoms held. Those are the states that were stable in r²SCAN or might become so, with any other spin that lay lowest in PBEsol but that neither of the two could hold, and the hybrid hasn't tested any other charge. The valence-band top is the perfect cell's highest level, moved by r²SCAN's step from its k-point to the true top, and the gap of 1.7 eV is HSE06's by our DFT code.", "The study in r²SCAN has these doubts. No charge more negative than +1 was calculated. The defect may rearrange again to take more carriers, so which of those are stable isn't known. The hybrid ran only on its structures, so a level beside a charge of 0 isn't settled here either.", "A carrier is widely spread in the hybrid. In so small a cell its exchange with itself and the size correction then make its level too deep, so that isn't settled.", "As the Fermi level rises through the gap, the defect's charge seems to go from +4 to +2, then +1, then 0. (+4/+2) isn't settled, and came out 1.48 eV above the valence-band top and 0.19 eV below the conduction-band bottom. It takes more than one electron at once, but there the charge +3 lies 0.01 eV higher, so near that a negative U isn't shown. (+2/+1) is shallow: no supercell had that charge, and a hydrogen-like model with a calculated band mass of 0.68 free-electron masses binds it by roughly 0.077 eV. (+1/0) is shallow: no supercell had that charge, and a hydrogen-like model with a calculated band mass of 0.68 free-electron masses binds it by roughly 0.019 eV. No negative state was found to be stable in the gap.", "Counting from the valence-band top, the study from r²SCAN+rVV10's energies, in the same gap, has (+4/+1) at 1.63 eV; (+1/0) shallow, about 0.019 eV from the conduction-band bottom by a hydrogen-like model. Not all of that study's levels are settled.", "At a charge of +4, it has 6 S at 2.56 Å. At a charge of +2, it has 6 S at 2.59 Å and 2 Zr at 3.15 Å.", "At a charge of +2 a carrier has a wide orbital, which in so small a cell gains up to 0.11 eV too much by exchange with itself, so it may be bound that much less.", "Where Zr has a partly filled d or f shell, its levels are less sure, since its structures and spins come from semilocal functionals, and a hybrid too can misplace such a shell. No run was made at a charge of +1 and 0, so a deeper state there isn't ruled out. No run was made at a negative charge, since the search stops where PBEsol shows no level of the defect's own for more electrons, so such a state isn't ruled out.", "The remaining notes are on the crystal's structure and ground state.", "The crystal's relaxation began in space group P-3m1 with 9 atoms in the primitive cell, and ended within 0.03 Å of a smaller cell in that group."], "on_the_method": {"known_error": "This sort of defect wasn't checked systematically, but donors' levels deeper than 0.1 eV were 0.3 eV from measured ones on average, and anion vacancies' 0.5 eV."}}, "run_times": {"this_property": ["Our DFT code, r²SCAN single point, 2 runs (3 atoms): 3 s (144 k-points) and 4 s (700 k-points) on 4 vCPUs (AMD EPYC).", "Our DFT code, r²SCAN single point with band energies, 2 runs (3 atoms, 144 k-points): 4 s (bands at 41 k-points) and 6 s (bands at 127 k-points) on 4 vCPUs (AMD EPYC).", "Our DFT code, HSE06 single point with band energies (3 atoms, 288 k-points, bands at 3 k-points): 15 s on 16 vCPUs (Intel Xeon).", "Our DFT code, r²SCAN single point with band energies (3 atoms, 288 k-points, bands at 4 k-points): 4 s on 4 vCPUs (Intel Xeon).", "Our DFT code, r²SCAN DFPT Γ-point phonons, permittivity and Born charges with their ground state (3 atoms, 288 k-points, further k-points of its own for the field's response): 17 s on 4 vCPUs (Intel Xeon).", "pydefect, finite-size charge corrections, 17 runs: 2 to 4 s each on 4 vCPUs, summing to 40 s.", "Its runs, timed or not, include those on the perfect crystal, and the semilocal search for the defect's structures."]}}